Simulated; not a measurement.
{"formula": "SeO2", "space_group": "Pmc2_1", "property": "lattice thermal conductivity", "of": {"temperature_K": 600}, "method": {"name": "the phonons' Boltzmann equation with three-phonon, four-phonon and isotope scattering, and wave-like tunnelling between branches, on forces from r²SCAN+rVV10", "program": "The DFT code, phono3py 4.13 and FourPhonon 1.3, with our own scripts for the force constants", "known_error": "In our tests near 300 K, some in PBEsol, crystals that were too anharmonic for this method or had imaginary modes came out at 0.3 to 4 times the measured value."}, "notes": ["Wavevectors q are in the reciprocal axes of the conventional cell.", "The remaining notes are on the crystal's structure and ground state.", "The gap in r²SCAN+rVV10 is typically 20 to 30% too narrow, by our tests."], "caution": "Some of these results are doubtful; see the notes after them.", "values": {"conductivity_W_per_m_K": null}, "structure": {"cell": {"a": 5.082, "b": 4.487, "c": 7.329}, "sites": [["Se", "2a", 0, 0.1265, 0], ["Se", "2b", 0.5, 0.2542, 0.3788], ["O", "2a", 0, 0.2679, 0.205], ["O", "2b", 0.5, 0.3906, 0.9222], ["O", "4c", 0.2506, 0.1493, 0.5427]], "relaxed_in": "r²SCAN+rVV10", "starting_structure": "a calculated one from the Materials Project"}, "ground_state": {"method": "r²SCAN+rVV10", "program": "dft", "energy_above_hull_meV_per_atom": 0, "magnetic_order": "none"}, "notes_on_the_results": {"notes": ["The conductivity isn't settled, since at 600 K the calculated widths of its phonons are on average 9.3% of their frequencies, and we trust this perturbation theory only up to 8%. Without four-phonon scattering, whose calculated rates are unsure once they are so high, the mean width would be 5.0%. The fitted force constants give no imaginary phonon.", "Much of the heat would pass by tunnelling between modes, which this method overestimates in a crystal of weakly bound layers, chains or molecules. The solution itself came to 1.19 W/(m K), as a mean over directions. That and the figures below may be far off, and count as no values. In our tests, crystals that were too anharmonic mostly came out at 0.4 to 0.9 times their measured conductivities, but CuI at 4 times. The force constants were fitted to the forces in 118 randomly displaced supercells, with Born charges found by perturbation theory with r²SCAN.", "By direction, the solution came to 2.01 W/(m K) along a, 0.90 along b and 0.66 along c. The lowest isn't settled, since much of it is tunnelling between modes, which this method overestimates across weakly bound layers or chains. The middle principal value, 0.90, may be too high, since 44% of it is tunnelling between modes, which this method overestimates across weakly bound chains or molecules.", "The heat capacity is 2.72 MJ/(m³ K). In displacements as large as classical thermal motion's, the cubic forces are 21% of the harmonic ones. The strongest bonds set that figure, which says little of a loosely held atom. Over all the modes, most of which carry little heat, the phonons' widths are on average 9.3% of their frequencies, and would be 5.0% without four-phonon scattering. Four-phonon collisions make 36% of the scattering of those that carry the heat.", "Half of the heat is carried by phonons below 78 cm⁻¹, and nine tenths below 618, in a spectrum that reaches 953 and whose widest gap runs from 356 to 497. Half is carried by free paths of over 1.0 nm, in modes that hold 5.0% of the heat capacity. Half is carried by phonons that are faster than 2.2 km/s, and half by those that live longer than 0.53 ps. These medians follow whichever modes still carry the heat, so more scattering can raise them.", "By frequency, in steps of 100 cm⁻¹ from zero, the shares of the heat are 54, 11, 8, 4, 0, 11 and 9%, with 3% above 700. By branch, counted from the lowest at each wavevector, the first 6 carry 12, 12, 18, 4, 5 and 2%, and the other 30 together 46%.", "These are the 8 modes with the largest shares of the heat on this mesh of 693 wavevectors, each with its number of equivalent wavevectors, its frequency, speed and lifetime, and their joint share: branch 3 at q = (1/9, 0, 0), ×2, 40 cm⁻¹, 4.9 km/s, 7.4 ps, 3.4%; branch 3 at q = (0, 1/11, 0), ×2, 24 cm⁻¹, 3.5 km/s, 14 ps, 2.8%; branch 3 at q = (0, 1/11, 1/7), ×4, 30 cm⁻¹, 3.1 km/s, 8.1 ps, 2.2%; branch 3 at q = (0, 0, 1/7), ×2, 19 cm⁻¹, 3.0 km/s, 15 ps, 2.1%; branch 2 at q = (1/9, 1/11, 1/7), ×8, 30 cm⁻¹, 2.5 km/s, 5.5 ps, 1.8%; branch 3 at q = (1/9, 0, 1/7), ×4, 44 cm⁻¹, 4.5 km/s, 2.7 ps, 1.7%; branch 3 at q = (1/9, 1/11, 1/7), ×8, 45 cm⁻¹, 3.8 km/s, 2.0 ps, 1.5%; branch 2 at q = (1/9, 1/11, 0), ×4, 26 cm⁻¹, 2.8 km/s, 5.6 ps, 1.3%. The modes nearest Γ also stand for the longer waves that the mesh misses, so their shares, and those of the lowest frequencies, depend on the mesh. The four-phonon rates are sampled at random, so the lifetime and share of a mode that is scattered mostly that way can be far off.", "It would be 46% higher without four-phonon scattering, the same with one isotope of each element, and the same by relaxation times, which treat every collision as resisting the flow. Tunnelling between modes gives 36% of it, or 0.42 W/(m K), which is left out of the shares of the heat above. Tunnelling isn't calculated again for any figure in grains, with one isotope or without four-phonon scattering. Our own correction for the longest sound waves, which phono3py's mesh samples poorly, gives 6% of the conductivity. In grains of 100 nm, whose walls scatter every phonon, it is 1.13 W/(m K), or 95% as much.", "At 600 K its phonons are strongly damped. Heat then also shifts their frequencies, which is left out, and can change the value by a third or more.", "A separate calculation of its harmonic spectrum, by frozen waves, found no imaginary mode at its own wavevectors."]}, "run_times": {"this_property": ["Drawing of randomly displaced supercells: 2 s on 4 vCPUs (AMD EPYC).", "r²SCAN+rVV10 single point, 30 runs: from 10 s (36 atoms, 2×2×2 k-mesh) to 17 s (36 atoms, 9 k-points) on 4 vCPUs (AMD EPYC), summing to 6.5 min.", "r²SCAN+rVV10 single point, 92 runs: from 5 s (48 atoms, 6 k-points) to 14 s (60 atoms, 2×2×2 k-mesh) on 16 vCPUs (AMD EPYC), summing to 14 min.", "r²SCAN DFPT permittivity and Born charges with their ground state (12 atoms, 72 k-points, further k-points of its own for the field's response): 31 s on 4 vCPUs (Intel Xeon 6975P-C).", "phono3py and FourPhonon, phonon Boltzmann transport with three-phonon scattering and randomly sampled four-phonon processes, after a fit of force constants to given forces (12 atoms, 693 three-phonon q-points): 3.1 min on 16 vCPUs (AMD EPYC).", "Together these used 5.1 vCPU-hours."]}}